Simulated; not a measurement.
{"formula": "CsSnI4", "space_group": "Cmcm", "property": "plasma frequency and Fermi velocity", "method": {"name": "r²SCAN+rVV10", "program": "The DFT code and BoltzTraP2 26.3.1", "known_error": "In our tests on 28 metals, its plasma frequencies missed the measured ones by 13% in the median and were mostly too high, most of all in the magnets Fe and FeSn, at 1.7 and 2.6 times the measured."}, "notes": ["BoltzTraP2 interpolated the bands from 1224 irreducible k-points. The sums over the Fermi surface are at 300 K, without spin–orbit coupling. The plasma frequency is Drude's, unscreened. All electrons are taken to have one mean free path λ, which isn't calculated. Correlations that make electrons heavier are left out."], "caution": "The crystal's structure or ground state is in some doubt; see the notes after the results.", "values": {"plasma_frequency_eV": 1.61, "rms_fermi_velocity_1e5_m_per_s": 4.2, "resistivity_times_mean_free_path_1e-16_ohm_m2": 89.2, "lowest_plasma_frequency_eV": 0.4, "highest_plasma_frequency_eV": 2.24, "resistivity_times_mean_free_path_along_best_axis_1e-16_ohm_m2": 44.7, "resistivity_times_mean_free_path_along_worst_axis_1e-16_ohm_m2": 592}, "structure": {"cell": {"a": 6.058, "b": 21.911, "c": 8.22}, "sites": [["Cs", "4c", 0, 0.3971, 0.25], ["Sn", "4c", 0, 0.1038, 0.25], ["I", "4a", 0, 0, 0], ["I", "4c", 0, 0.5885, 0.25], ["I", "8f", 0, 0.1885, -0.0078]], "relaxed_in": "r²SCAN+rVV10", "starting_structure": "a calculated one from the Alexandria database"}, "ground_state": {"method": "r²SCAN+rVV10", "program": "dft", "energy_above_hull_meV_per_atom": 67, "magnetic_order": "none"}, "notes_on_the_results": {"notes": ["The plasma frequency is 2.24 eV along c, 1.61 along a and 0.40 along b, with a root mean square of 1.61. On their own k-mesh, these sums have 0.26 states per eV and atom at the Fermi level.", "The resistivity times λ is 44.7 × 10⁻¹⁶ Ω m² along c, 104 along a and 592 along b, with a harmonic mean of 89.2.", "The remaining notes are on the crystal's structure and ground state.", "In our runs, under 1% of the halogen-rich crystals that began from a measured structure were metals without moments. So the real crystal may distort, split its valences or take moments, and have a gap, though HSE06 seldom opened one in such a metal's own structure."]}, "run_times": {"this_property": ["r²SCAN+rVV10 single point with band energies, 9 runs (12 atoms, 120 k-points): from 11 s (bands at 40 k-points) to 2.7 min (bands at 491 k-points) on 16 vCPUs, summing to 11 min.", "BoltzTraP2, band interpolation and Boltzmann transport, 5 runs (12 atoms, 2 bands): from 2 s (40 irreducible k-points) to 7 s (1,224 irreducible k-points) on 4 vCPUs (AMD EPYC), summing to 17 s.", "Together these used 2.9 vCPU-hours."]}}